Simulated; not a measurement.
{"formula": "Cu3GeSe2S2", "space_group": "Fmm2", "property": "orbital make-up of the electronic states", "method": {"name": "r²SCAN, with Löwdin's projections of the states", "program": "our DFT code", "known_error": "In our tests on 61 crystals, our DFT code and VASP agreed within 0.05 eV on a centre and 1 point on a share nine times in ten, but another choice of orbitals often changes a share by 10 to 60% of itself, and typically moves a centre by 0.1 eV, or by 0.3 for an early metal's d and 0.7 for a metal's p."}, "notes": ["Our DFT code projects the states on free atoms' orbitals, made orthogonal by Löwdin's method, and our own script averages over energy, so counts and shares are approximate.", "A shell's centre is the mean energy of the middle 80% of its filled states, over all its element's atoms, and its marks are the means around their 10% and 90% points. Its count includes its share of the bonds, so a formally empty shell has one too.", "Energies are from the Fermi level, and states are counted down to −12 eV, or −17 for Ge 4s, Ge 4p, Se 4p and S 3p. A shell may have gaps between its marks, so its centre is a mean and needn't be a level. Weight in a distant band can pull a mark far out, and the centre too.", "Densities of states are of both spins, and are converged to about 5%, except beside narrow peaks and in dips. Those at the Fermi level are averaged over about 0.1 eV, so beside a steep edge they take in its tail.", "The rest of the states lies in shells that aren't named, such as most elements' outer s, or in no orbital, as between the atoms. Most metals' empty p shells aren't projected on, so their neighbours' counts and shares take in part of that weight.", "These states are calculated without spin–orbit coupling, which would split Se 4p."], "values": {"filled_shells": {"Cu 3d": {"electrons_per_atom": 9.7, "centre_eV": -2.22, "lower_mark_eV": -4.0, "upper_mark_eV": -0.9}, "Ge 4s": {"electrons_per_atom": 1.3, "centre_eV": -10.11, "lower_mark_eV": -14.9, "upper_mark_eV": -5.1}, "Ge 4p": {"electrons_per_atom": 2.2, "centre_eV": null, "lower_mark_eV": null, "upper_mark_eV": -1.8}, "Se 4p": {"electrons_per_atom": 4.6, "centre_eV": -3.58, "lower_mark_eV": -6.0, "upper_mark_eV": -0.6}, "S 3p": {"electrons_per_atom": 4.8, "centre_eV": -4.1, "lower_mark_eV": -6.3, "upper_mark_eV": -0.8}}, "states_at_the_fermi_level_per_eV_per_atom": 0.56, "mean_states_per_eV_per_atom_in_ranges_from_the_fermi_level": {"−1.5 to 0 eV": 0.89, "−0.3 to 0 eV": 0.68, "0 to 0.3 eV": 0.36, "0 to 1.5 eV": 0.093}, "shares_at_the_fermi_level_percent": {"Cu 3d": 41, "Se 4p": 35, "S 3p": 19, "Ge 4p": 1, "the rest": 3}, "states_at_the_fermi_level_per_eV_per_atom_of_its_element": {"Cu 3d": 0.61, "Ge 4s": 0.01, "Ge 4p": 0.043, "Se 4p": 0.79, "S 3p": 0.42}}, "structure": {"cell": {"a": 7.489, "b": 7.654, "c": 10.858}, "sites": [["Cu", "4a", 0, 0, 0], ["Cu", "8b", 0.25, 0.25, 0.2266], ["Ge", "4a", 0, 0, 0.4913], ["Se", "8c", 0, 0.2459, 0.8628], ["S", "8d", 0.2458, 0, 0.6147]], "relaxed_in": "r²SCAN", "starting_structure": "a calculated one from the Open Quantum Materials Database"}, "ground_state": {"method": "r²SCAN", "program": "our DFT code", "energy_above_hull_meV_per_atom": 5, "magnetic_order": "none"}, "notes_on_the_results": {"notes": ["Part of Ge 4p lies far down, among the s bands, which pull its lower mark down to −13.9 eV, and can pull its centre too, which comes out at −6.39 eV, so neither is given as a value.", "Within 1.5 eV of the Fermi level the density of states, per eV and atom and averaged over about 0.1 eV, is highest (1.53) at the lower end of that range. Unaveraged, it is under 0.002, as in a gap or a very light band, from about +0.53 to +1.18 eV."]}, "run_times": {"this_property": ["Our DFT code, r²SCAN single point with density of states (8 atoms, 8×8×8 k-mesh, 14×14×14 k-mesh for the density of states): 45 s on 16 vCPUs (AMD EPYC)."]}}